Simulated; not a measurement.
{"material": "amorphous SiO₂/largely crystalline HfO₂ with an oxide layer of 75% Sr and 25% Sn", "family": "dipole layers between amorphous silica and largely crystalline hafnia", "design": {"dopant": "Sr", "codopant": "Sn", "share": 25}, "added_cations_1e14_per_cm2": {"Sn": 1.81, "Sr": 5.44}, "method": "Learned potentials made this structure. NEP89 quenched the two films, and PET-MAD relaxed them, and then, with every mass set to 25 u, melted the middle of the stack at 5000 K, held it at 3200 K for 4.5 ps, cooled it to 1400 K in 9 ps and then to 100 K, and relaxed it. r²SCAN at 500 eV (PAW, Γ point, dipole correction) then relaxed it for up to 12 steps, towards 0.12 eV/Å. Atoms tagged 0 stayed where the potentials put them, and those tagged 2 moved as one body. The undoped stacks' and crystalline oxides' values were calculated beforehand in the DFT code, with the same PAW files. A threshold shift is the vacuum step of a blank, which is the same stack with a layer of HfO₂, less this stack's.", "check_against_measurements": "This method missed its check: for six elements, differences between mean shifts were 0.32 V off, where 0.25 was allowed and predicting no change gives 0.44. That supports a large change's direction, and not its size. The other quantities are unchecked. No measured shift was compared for Sn. Measured with Sr alone, in other stacks: the most negative of five caps of unknown dose (Kirsch et al., Applied Physics Letters, 2008), whose shifts were 0.25 to 0.6 V in size (Sivasubramani et al., VLSI Symposium 2007).", "limits": "There is no silicon channel, gate metal or fixed charge, and the layer was put at the interface by hand. The potentials have no explicit long-range electrostatics. PET-MAD's energies favour large dipoles more than r²SCAN's do, so it probably exaggerates differences between layers. The slab's free faces can set its gap. The melt's height is fixed by an assumed volume for each oxide, which the added thickness mostly repeats.", "note": "This is one small glass. Its step scatters from glass to glass by 0.6 to 1.2 V, depending on the layer, so only the mean of many is a prediction. A state's shares are as the DFT code divides it among the atoms, and another division would give other shares.", "zero_of_the_shifts": "The blank only adds HfO₂ to HfO₂, which should shift nothing, yet its vacuum step lies 0.26 ± 0.05 V from that of the stack with no layer, for an unknown cause. So the zero of these shifts is unsure by about that much, and those from the blank were mostly more negative than the measured ones.", "threshold_shift_of_all_cells_V": {"mean": -0.89, "standard_error": 0.088, "cells": 121, "mean_from_the_stack_with_no_layer": -0.623}, "r2SCAN": {"vacuum_step_hafnia_less_silica_eV": -1.025, "slab_gap_eV": 2.284, "highest_filled_state_shares": {"Si": 0.04, "O": 0.95, "Hf": 0.0, "Sr": 0.01, "Sn": 0.0}, "lowest_empty_state_shares": {"Si": 0.04, "O": 0.5, "Hf": 0.01, "Sr": 0.01, "Sn": 0.43}, "threshold_shift_V": -0.502, "largest_force_left_eV_per_angstrom": 0.094, "dopants": {"Sn": {"effective_coordination_number": 4.89, "oxygen_bond_angstrom": 2.014, "share_of_its_oxygens_on_Si": 0.7, "share_of_its_oxygens_on_Hf": 0.3}, "Sr": {"effective_coordination_number": 5.31, "oxygen_bond_angstrom": 2.499, "share_of_its_oxygens_on_Si": 0.45, "share_of_its_oxygens_on_Hf": 0.66}}, "Si_O_Si_bridges": 40, "oxygens_on_one_Si": 16, "O_O_bonds": 0}, "structure_from_the_learned_potentials": {"cell_angstrom": [10.5, 10.5, 29.0], "elements": "Si Si O O Si O Si O Si Si O O O O O O Si O O Si O O Si O O O O O Si O O O O Si O O Si Si O O Si O Si Si O O Si Si O O O O O O Si O O O O O O O Si O O Si O Si Si O O Si O O O Hf Hf O Hf Hf O Hf Hf O O O O O O Hf O O O O O O O O O Hf Hf O O O Hf Hf O O O Hf O O O O Hf O Hf O O Hf Hf O Hf Hf Hf Hf O O O O O Hf O Hf O O O O O Hf O O O Hf Sr O O O Sr Sn O O O Sr Sr Sn O O O Sr O Sr", "tags": "101011110001111000100001101100000001100111100011101010011100011000010001112212221112122122111221222121121112122221211122121121211122221121211122111111111111111111", "positions_angstrom": [[9.714, 6.133, 11.881], [3.743, 7.962, 6.206], [2.309, 9.212, 11.439], [6.683, 7.696, 8.1], [1.464, 9.228, 14.345], [1.341, 7.992, 9.375], [6.362, 9.683, 12.183], [2.731, 5.664, 9.329], [7.82, 4.75, 7.258], [2.595, 2.684, 7.535], [5.491, 1.182, 6.372], [1.046, 2.646, 13.209], [7.228, 4.089, 13.506], [7.358, 0.039, 13.171], [6.064, 10.137, 10.631], [7.615, 5.301, 8.777], [2.109, 6.927, 8.515], [10.08, 1.79, 8.371], [6.009, 6.783, 10.49], [6.416, 6.373, 8.985], [4.412, 10.348, 8.334], [3.906, 3.559, 7.854], [4.159, 0.345, 6.798], [7.374, 8.359, 12.069], [5.041, 9.22, 12.932], [9.396, 4.462, 7.095], [5.872, 6.403, 13.037], [4.196, 1.457, 10.542], [6.806, 7.455, 6.489], [1.114, 6.364, 7.383], [6.284, 1.548, 8.868], [2.072, 2.208, 8.971], [2.573, 7.153, 5.353], [4.028, 4.717, 8.975], [5.128, 5.672, 8.322], [10.291, 4.721, 12.354], [10.239, 8.011, 9.603], [6.64, 1.864, 7.303], [7.368, 5.939, 6.233], [9.842, 3.398, 15.09], [10.399, 3.133, 12.113], [10.174, 7.142, 13.038], [0.878, 9.84, 11.519], [9.496, 8.738, 6.561], [3.752, 9.564, 5.905], [1.523, 3.654, 6.862], [5.905, 4.961, 13.829], [0.632, 1.9, 9.618], [4.497, 4.27, 10.466], [0.493, 5.216, 5.166], [8.106, 5.878, 11.83], [6.892, 3.44, 7.026], [9.063, 2.297, 12.397], [9.544, 8.254, 8.122], [1.056, 6.641, 5.791], [9.957, 6.573, 10.317], [10.066, 9.119, 10.76], [0.249, 3.161, 10.534], [3.296, 7.754, 7.77], [2.926, 1.389, 6.644], [8.011, 1.134, 6.905], [0.791, 0.755, 10.716], [0.913, 3.362, 14.703], [10.473, 7.84, 5.608], [5.292, 7.533, 5.873], [9.605, 1.288, 6.877], [10.063, 10.273, 6.496], [5.198, 0.574, 9.61], [0.107, 3.94, 6.158], [7.954, 8.522, 6.018], [10.096, 2.412, 5.769], [6.881, 6.856, 11.849], [2.478, 10.12, 15.194], [10.331, 9.388, 20.125], [1.631, 4.112, 22.018], [8.35, 0.611, 23.399], [7.538, 2.02, 13.612], [4.349, 7.616, 21.824], [3.104, 0.613, 23.409], [5.764, 2.362, 22.299], [7.952, 7.691, 18.389], [9.478, 0.752, 19.642], [1.284, 2.448, 17.967], [9.601, 4.115, 21.813], [8.22, 5.739, 19.944], [9.6, 0.614, 21.817], [4.4, 2.366, 23.775], [5.577, 9.325, 20.159], [4.349, 0.616, 21.821], [0.517, 5.863, 22.299], [10.472, 0.944, 17.911], [9.25, 6.123, 15.396], [8.28, 2.467, 19.723], [9.598, 7.614, 21.814], [1.63, 7.615, 22.019], [2.672, 1.219, 18.604], [9.648, 2.365, 23.773], [7.208, 9.364, 23.823], [7.207, 5.859, 23.828], [6.626, 9.228, 17.907], [5.764, 9.363, 22.301], [2.159, 7.755, 13.985], [1.955, 6.324, 16.581], [1.957, 2.363, 23.834], [9.508, 7.524, 19.689], [9.383, 4.08, 19.704], [3.024, 6.098, 19.627], [1.958, 9.364, 23.834], [0.312, 7.454, 18.253], [3.102, 7.613, 23.411], [6.879, 0.613, 22.008], [4.35, 4.12, 21.824], [1.629, 0.613, 22.021], [3.052, 9.183, 19.386], [0.517, 2.362, 22.303], [5.06, 2.358, 20.022], [6.788, 5.928, 18.529], [5.547, 5.849, 20.204], [9.649, 9.359, 23.774], [8.353, 7.609, 23.4], [1.422, 5.782, 18.421], [7.206, 2.36, 23.822], [4.193, 0.44, 19.575], [4.256, 7.701, 19.746], [0.516, 9.362, 22.302], [8.217, 4.439, 15.623], [6.88, 4.113, 22.009], [7.922, 0.009, 18.692], [7.985, 4.512, 17.602], [5.382, 7.47, 18.08], [6.876, 7.611, 22.015], [3.102, 4.113, 23.41], [9.648, 5.86, 23.77], [8.352, 4.11, 23.398], [0.257, 5.826, 20.213], [7.407, 2.363, 15.536], [4.399, 5.864, 23.785], [4.492, 4.268, 13.337], [1.956, 5.864, 23.83], [4.225, 4.229, 19.652], [0.132, 4.208, 18.092], [1.57, 4.841, 14.478], [4.401, 9.365, 23.78], [5.762, 5.86, 22.306], [1.441, 9.499, 17.535], [6.809, 9.3, 16.003], [5.576, 1.812, 13.065], [0.296, 8.635, 15.399], [3.638, 4.637, 16.055], [4.602, 2.886, 11.813], [2.708, 3.969, 18.346], [6.077, 5.198, 15.411], [1.759, 2.711, 15.947], [4.843, 10.422, 15.016], [3.538, 7.46, 12.06], [0.683, 6.599, 14.911], [5.195, 0.248, 17.847], [0.365, 2.445, 20.111], [0.549, 9.95, 13.153], [8.557, 8.63, 14.436], [5.379, 4.426, 18.074], [6.755, 2.219, 17.927]]}, "structure_after_r2SCAN": {"cell_angstrom": [10.5, 10.5, 29.0], "elements": "Si Si O O Si O Si O Si Si O O O O O O Si O O Si O O Si O O O O O Si O O O O Si O O Si Si O O Si O Si Si O O Si Si O O O O O O Si O O O O O O O Si O O Si O Si Si O O Si O O O Hf Hf O Hf Hf O Hf Hf O O O O O O Hf O O O O O O O O O Hf Hf O O O Hf Hf O O O Hf O O O O Hf O Hf O O Hf Hf O Hf Hf Hf Hf O O O O O Hf O Hf O O O O O Hf O O O Hf Sr O O O Sr Sn O O O Sr Sr Sn O O O Sr O Sr", "tags": "101011110001111000100001101100000001100111100011101010011100011000010001112212221112122122111221222121121112122221211122121121211122221121211122111111111111111111", "positions_angstrom": [[9.315, 6.225, 11.855], [3.743, 7.962, 6.206], [2.168, 9.547, 11.41], [6.683, 7.696, 8.1], [0.997, 9.267, 14.279], [1.294, 7.821, 9.531], [6.204, 9.773, 12.226], [2.726, 5.646, 9.304], [7.82, 4.75, 7.258], [2.595, 2.684, 7.535], [5.491, 1.182, 6.372], [0.588, 2.709, 13.06], [6.8, 4.163, 13.532], [7.24, 0.121, 13.186], [6.019, 10.168, 10.644], [7.615, 5.301, 8.777], [2.109, 6.927, 8.515], [10.08, 1.79, 8.371], [5.863, 6.899, 10.411], [6.416, 6.373, 8.985], [4.412, 10.348, 8.334], [3.906, 3.559, 7.854], [4.159, 0.345, 6.798], [7.082, 8.344, 12.22], [4.814, 9.38, 12.891], [9.396, 4.462, 7.095], [5.427, 6.396, 12.933], [4.13, 1.476, 10.469], [6.806, 7.455, 6.489], [1.114, 6.364, 7.383], [6.284, 1.548, 8.868], [2.072, 2.208, 8.971], [2.573, 7.153, 5.353], [4.028, 4.717, 8.975], [5.128, 5.672, 8.322], [10.054, 4.866, 12.194], [10.175, 8.07, 9.614], [6.64, 1.864, 7.303], [7.368, 5.939, 6.233], [9.14, 3.281, 14.732], [10.065, 3.28, 11.884], [9.631, 7.225, 13.059], [0.696, 10.072, 11.494], [9.496, 8.738, 6.561], [3.752, 9.564, 5.905], [1.523, 3.654, 6.862], [5.447, 4.997, 13.805], [0.593, 2.05, 9.597], [4.552, 4.279, 10.449], [0.493, 5.216, 5.166], [7.738, 5.844, 11.813], [6.892, 3.44, 7.026], [8.649, 2.544, 12.069], [9.544, 8.254, 8.122], [1.056, 6.641, 5.791], [9.581, 6.768, 10.346], [10.023, 9.312, 10.602], [0.135, 3.386, 10.36], [3.296, 7.754, 7.77], [2.926, 1.389, 6.644], [8.011, 1.134, 6.905], [0.583, 1.039, 10.821], [0.269, 3.349, 14.54], [10.473, 7.84, 5.608], [5.292, 7.533, 5.873], [9.605, 1.288, 6.877], [10.063, 10.273, 6.496], [5.18, 0.596, 9.603], [0.107, 3.94, 6.158], [7.954, 8.522, 6.018], [10.096, 2.412, 5.769], [6.553, 6.879, 11.858], [1.98, 10.122, 15.189], [9.46, 9.466, 19.914], [0.692, 4.198, 21.806], [7.411, 0.697, 23.188], [7.404, 2.125, 13.606], [3.41, 7.703, 21.613], [2.165, 0.699, 23.198], [4.826, 2.448, 22.087], [7.091, 7.76, 18.153], [8.605, 0.835, 19.442], [0.407, 2.508, 17.809], [8.662, 4.201, 21.602], [7.316, 5.866, 19.793], [8.661, 0.7, 21.606], [3.461, 2.452, 23.564], [4.688, 9.391, 19.949], [3.41, 0.703, 21.61], [-0.422, 5.949, 22.088], [9.586, 1.01, 17.693], [8.742, 6.091, 15.4], [7.407, 2.54, 19.567], [8.66, 7.7, 21.603], [0.691, 7.701, 21.808], [1.774, 1.282, 18.476], [8.709, 2.452, 23.562], [6.269, 9.45, 23.612], [6.268, 5.945, 23.617], [5.731, 9.311, 17.776], [4.826, 9.449, 22.09], [1.658, 7.795, 13.856], [1.325, 6.448, 16.481], [1.018, 2.449, 23.623], [8.64, 7.609, 19.464], [8.462, 4.187, 19.46], [2.126, 6.165, 19.451], [1.019, 9.45, 23.622], [-0.554, 7.52, 18.022], [2.163, 7.699, 23.2], [5.94, 0.699, 21.796], [3.411, 4.206, 21.612], [0.69, 0.699, 21.81], [2.173, 9.268, 19.241], [-0.422, 2.449, 22.091], [4.178, 2.443, 19.837], [5.913, 6.019, 18.356], [4.645, 5.935, 19.996], [8.71, 9.445, 23.562], [7.414, 7.696, 23.189], [0.555, 5.842, 18.216], [6.267, 2.447, 23.611], [3.318, 0.524, 19.396], [3.351, 7.766, 19.545], [-0.423, 9.448, 22.091], [7.643, 4.454, 15.638], [5.941, 4.199, 21.797], [7.036, 0.078, 18.554], [7.177, 4.553, 17.592], [4.501, 7.545, 17.888], [5.937, 7.697, 21.804], [2.163, 4.199, 23.199], [8.709, 5.946, 23.559], [7.414, 4.196, 23.187], [-0.645, 5.891, 19.978], [6.881, 2.453, 15.532], [3.46, 5.95, 23.574], [4.071, 4.214, 13.347], [1.017, 5.95, 23.619], [3.34, 4.309, 19.461], [-0.751, 4.282, 17.803], [0.914, 4.843, 14.48], [3.462, 9.452, 23.568], [4.823, 5.947, 22.095], [0.652, 9.604, 17.408], [6.036, 9.407, 15.896], [5.433, 1.834, 13.017], [-0.237, 8.698, 15.26], [2.958, 4.716, 15.923], [4.433, 2.888, 11.779], [1.83, 4.032, 18.176], [5.583, 5.318, 15.38], [0.999, 2.666, 15.82], [4.276, 10.645, 14.851], [3.232, 7.697, 12.008], [0.132, 6.663, 14.803], [4.331, 0.36, 17.667], [-0.528, 2.556, 19.875], [0.237, 10.076, 13.069], [7.911, 8.567, 14.669], [4.511, 4.5, 17.884], [5.887, 2.297, 17.787]]}, "run_times": ["melt and quench of 2 cells with the learned potential PET-MAD, 64 runs (162 atoms): 2,131 to 4,715 s each on 4 vCPUs (AMD EPYC, Intel Xeon).", "r²SCAN relaxation, 127 runs (162 atoms): 116 to 2,075 s each on 16 vCPUs (AMD EPYC, Intel Xeon).", "HSE06 single point, 3 runs (162 atoms): 518 to 958 s each on 16 vCPUs (AMD EPYC)."]}